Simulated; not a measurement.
{"formula": "SrCaYRuO6", "space_group": "Pc", "property": "Mössbauer parameters", "of": {"nucleus": "99Ru"}, "method": {"name": "r²SCAN", "program": "dft", "known_error": "In our tests its isomer shifts missed 11 measured ones by 0.06 mm/s on average, of a range of 1.9."}, "notes": ["The parameters are for atoms at rest. Velocities are for the γ ray of 89.4 keV. The coupling is eQVzz, for the excited level's tabulated quadrupole moment Q of +231 mb (Stone, IAEA, INDC(NDS)-0833, 2021).", "The hyperfine field rests on the calculated magnetic order, leaves out its orbital and dipolar parts, which can be as large, and isn't given as a value. In our tests on two oxides, with parallel spins, it was 0.9 and 2.9 times the measured one.", "The isomer shift is against Ru metal, from the density at the nucleus by a straight line that is fitted to the measured shifts of 11 sites. Four of those are complex ions, which we calculated in salts of our own choice. We haven't compared this nucleus's calculated couplings with measured ones.", "The gradients are those of the magnetic state, whose order, uneven filling of the orbitals or slight distortion can give a site a gradient or an asymmetry that the structure's symmetry forbids.", "The gradient at Ru depends on how its open d shell is filled, which spin–orbit coupling, left out here, can change. In our tests on four salts of Fe with nearly degenerate d orbitals, the splittings were mostly 1.6 to 3 times too large.", "Where the asymmetry is near 1, the signs and Vzz's axis say little.", "The remaining notes are on the crystal's structure and ground state.", "r²SCAN can choose the wrong magnetic order, or give one to a crystal that really has none."], "caution": "The crystal's structure or ground state is in some doubt; see the notes after the results.", "values": {"sites": {"Ru": {"isomer_shift_mm_per_s": 0.07, "quadrupole_coupling_mm_per_s": -0.06, "Vzz_1e21_V_per_m2": -0.82, "asymmetry": 0.95, "Vzz_axis": "at 35° to its shortest bond (to O)", "contact_hyperfine_field_T": null}}}, "structure": {"cell": {"a": 5.656, "b": 5.798, "c": 9.804, "beta": 124.66}, "sites": [["Sr", "2a", 0, 0.21, 0], ["Ca", "2a", 0.4732, 0.3051, 0.5002], ["Y", "2a", 0.7402, 0.2457, 0.2508], ["Ru", "2a", 0.2392, 0.251, 0.7491], ["O", "2a", 0.014, 0.4519, 0.7938], ["O", "2a", 0.1139, 0.031, 0.3035], ["O", "2a", 0.3864, 0.4794, 0.1994], ["O", "2a", 0.4707, 0.0652, 0.6989], ["O", "2a", 0.5531, 0.2866, 0.9822], ["O", "2a", 0.9033, 0.2246, 0.5179]], "relaxed_in": "r²SCAN", "starting_structure": "a calculated one from the Materials Project"}, "ground_state": {"method": "r²SCAN", "program": "dft", "energy_above_hull_meV_per_atom": 17, "magnetic_order": "antiferromagnetic"}, "notes_on_the_results": {"notes": ["At Ru the calculation gives a contact hyperfine field of size 50.0 T.", "By Löwdin's projections, Ru's d orbitals hold 5.92 electrons, and dxy + dx²−y² − (dxz + dyz)/2 − dz² is 0.00, with z along the axis of Vzz. These counts move charge from anions to cations, so they compare only between sites with like neighbours, and to about 0.03 electron. A positive imbalance makes Vzz more positive, but uneven p orbitals, which aren't counted, often outweigh it.", "The remaining notes are on the crystal's structure and ground state.", "In rougher runs, whose k-points may differ, another magnetic order has nearly the lowest one's energy, and a gap in r²SCAN that is about 0.3 eV narrower.", "Without a U, the gap in r²SCAN of a compound with moments on an open d shell can be several times too narrow.", "The ground state leaves out spin–orbit coupling, which is strong on Ru, and can change or remove the moments, and with them the order and any gap."]}, "run_times": {"this_property": ["r²SCAN single point with electric field gradients (40 atoms, 75 k-points, spin-polarised): 59 s on 16 vCPUs (AMD EPYC).", "r²SCAN single point (40 atoms, 75 k-points, spin-polarised): 93 s on 16 vCPUs (AMD EPYC).", "Together these used 41 vCPU-minutes."]}}